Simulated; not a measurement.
{"formula": "ZnGeO3", "space_group": "R3c", "property": "point defect", "of": {"defect": "Li on Zn's site"}, "method": {"name": "r²SCAN supercell at one k-point, searched from several starting structures in PBEsol, corrected for its size, and set against HSE06's band edges", "program": "VASP 6.6.1, with our DFT code for the band edges and the permittivity, and pydefect 0.10.1 for the correction", "known_error": "Twenty-four acceptors' levels were 0.26 eV from measured ones on average, and mostly too deep, and localised holes were up to 0.8 eV too deep; formation energies were 0.5 eV off for Schottky and Frenkel pairs, nearly all in halides, and a like calculation of neutral oxygen vacancies was 0.8 eV off."}, "notes": ["Charges from +1 to −1 were calculated, in a supercell of 80 atoms whose images lie 10.0 Å apart. There, at one mean-value k-point, away from Γ, VASP relaxed ten defect structures with PBEsol, and then, with r²SCAN, the best at each charge that the defect held. A relaxation stops, often at its first step in the second functional, once it is predicted to gain under 4 meV more in the first or 8 meV in the second, and that gain is counted. One that runs out of steps may have up to 50 meV left. The size correction (after Kumagai and Oba) uses a static permittivity of 14 to 26 by axis.", "The remaining notes are on the crystal's structure and ground state.", "The gap of an oxide of Zn, Cd, In or tetravalent Sn in r²SCAN is often half the real one."], "caution": "Some of these results are doubtful; see the notes after them.", "structure": {"cell": {"a": 5.016, "c": 13.051}, "sites": [["Zn", "6a", 0, 0, 0], ["Ge", "6a", 0, 0, 0.2238], ["O", "18b", 0.0542, 0.345, 0.2967]], "relaxed_in": "r²SCAN", "starting_structure": "a calculated one from the Open Quantum Materials Database"}, "values": {"host_band_gap_eV": 3.68, "stable_charges": [0, -1], "further_charges_may_be_stable": true, "transition_levels": [{"charges": "0/-1", "above_valence_band_eV": 0.68, "below_conduction_band_eV": 3.0, "kind": "hole localised at the defect"}], "formation_energy_with_fermi_level_at_valence_band_top_eV": {"+1": 2.33, "0": 1.97, "-1": 2.65}, "formation_energy_with_fermi_level_in_mid_gap_eV": 0.81, "growth_for_these_energies": {"favours_the_defect": "most", "chemical_potentials_from_elements_at_0_K_eV": {"Li": -3.31, "Zn": -2.31}, "in_equilibrium_with": ["the phases into which the crystal would decompose, in its place", "O₂ gas at 1000 K and 1 bar", "solid GeO₂ from the Materials Project", "solid Zn₂GeO₄ from Alexandria", "solid Li₂ZnGe₃O₈ (structure by analogy)"]}, "unpaired_electrons": {"0": 1, "-1": 0}, "capture_of_a_carrier": {"charge_before": 0, "captures": "electron", "zero_phonon_line_eV": 3.0, "relaxation_energy_eV": 0.78, "mean_phonon_energy_meV": 62, "huang_rhys_factor": 12.5, "classical_barrier_to_nonradiative_capture_eV": 1.59, "emission_peak_if_radiative_eV": 2.22, "emission_width_at_300_K_eV": 0.57}}, "ground_state": {"method": "r²SCAN", "program": "our DFT code", "energy_above_hull_meV_per_atom": 81, "magnetic_order": "none"}, "notes_on_the_results": {"notes": ["Aligned by the mean electrostatic potential, HSE06's valence-band top lies 0.96 eV below r²SCAN's, and its conduction-band bottom 0.30 eV above r²SCAN's, whose gap is 2.42 eV with the supercell's settings. Unless it is said below, a deep level stays put while those edges move, so its depth changes by that edge's shift.", "At the level (0/−1) the hole is localised on and around one O (one with 2 Ge, 1 Li and 1 Zn neighbours). Its energy is taken from the orbital that it empties, in the distorted cell with that orbital filled, since r²SCAN would spread it out, and moves with the valence-band top from r²SCAN to HSE06. It isn't known whether the defect can turn positive, since no starting structure put a second hole into the first one's distortion.", "At a charge of −1, it has 6 O at 1.96 to 2.26 Å, where Zn had 6 O at 1.97 to 2.28 Å. At a charge of 0 the defect has the localised hole. 38% of its orbital is on one O, with 23% on one Zn and 6% on another O nearby. The first O's 2 bonds to Ge, of 1.85 to 1.91 Å, lengthen by 0.09 Å, its bond to Li, of 1.96 Å, lengthens by 0.11 Å, and its bond to Zn, of 2.26 Å, shortens by 0.18 Å.", "At a charge of +1 it or the atoms near it can rearrange, but the best such structure that was found misses being stable by 0.36 eV where it comes nearest: it has 5 O at 1.85 to 2.48 Å, where Zn had 6 O at 1.97 to 2.28 Å (of which 1 O is now 2.62 Å away), and lies 0.4 Å off the site, and one O atom has moved 1.1 Å off its site, and two O have formed a bond of 1.55 Å.", "These energies put the crystal 81 meV per atom above its competing phases of other formulas, so it is taken as level with them, which narrows the chemical potentials' range or fixes them.", "At a charge of 0 the defect can capture an electron from the conduction-band bottom, which frees 3.00 eV. The atoms then move, by 2.1 amu^½ Å in mass-weighted distance, and give 0.78 eV to phonons, so the emission peaks at 2.22 eV. Of that relaxation, 0.33 eV is the correction for the cell's size, mostly for the ions' polarisation beyond it. The motion and its forces are only those within the cell. By the forces that set off that motion, the phonons' mean energy is 62 meV, and so the Huang–Rhys factor is 13. That makes the band 0.52 eV wide at half its height in the cold, and 0.57 eV at 300 K. The two states' parabolas cross 1.6 eV up, which is the classical barrier to capture without light. Any error in HSE06's gap passes into these energies. Stiff modes rule the phonons' mean energy, so the Huang–Rhys factor is a lower bound. In our tests in GaN, this method's emission peaks were 0.15 to 0.9 eV too low.", "By this method a hole also traps itself in the perfect crystal, by perhaps 0.29 eV, so no more than the rest of its depth binds it to the defect.", "O₂ is taken as no richer than at 1000 K and 1 bar, and all else is at 0 K. With the Fermi level less than 1.03 eV below the conduction-band bottom its energy is below zero, so it would form until it had pushed the Fermi level back. No growth is in equilibrium with so unstable a crystal. Its own atoms' chemical potentials are on average 0.08 eV higher than those that are used, and one element's may be many times that, which would shift the formation energies, but not the levels.", "Only the nearest neighbours are listed, so longer bonds may be left out. HSE06 often makes so wide a gap too narrow, by a few tenths of an eV or, in the widest, by over 2 eV, so levels may lie further from one edge or both than is given, and one just inside the true gap may be missed. The edges' error also passes into the formation energies of charged states, and of those with a shallow or localised carrier.", "The remaining notes are on the crystal's structure and ground state.", "Another structure of this formula, one from the Materials Project in space group R-3, lies 65 meV per atom below the crystal."]}, "run_times": {"this_property": ["Our DFT code, r²SCAN single point (10 atoms, 98 k-points): 5 s on 4 vCPUs (Intel Xeon 6975P-C).", "Our DFT code, HSE06 single point (10 atoms, 98 k-points): 15 s on 16 vCPUs (AMD EPYC).", "Our DFT code, r²SCAN single point with band energies (10 atoms, 6×6×6 k-mesh, bands at 4 k-points): 7 s on 4 vCPUs (AMD EPYC).", "Our DFT code, r²SCAN DFPT Γ-point phonons, permittivity and Born charges with their ground state (10 atoms, 162 k-points, further k-points of its own for the field's response): 2.2 min on 4 vCPUs (AMD EPYC 7R43).", "pydefect, finite-size charge corrections, 16 runs: 2 to 3 s each on 4 vCPUs, summing to 33 s.", "Its runs, timed or not, include those on the perfect crystal, and any on an element, but not those behind its hull of competing phases."]}}